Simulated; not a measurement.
{"formula": "Ba2GeSb4S10", "space_group": "P4_2/mbc", "property": "self-trapping of a carrier as a small polaron", "of": {"carrier": "hole"}, "method": {"name": "r²SCAN+rVV10 supercell at one k-point, searched from several distortions in PBEsol, with the carrier's self-interaction avoided by taking its energy from an orbital of the distorted, neutral cell and its forces from a run with a twentieth of it, and corrected for the cell's size", "program": "VASP 6.6.1, with our DFT code for the permittivities, and pydefect 0.10.1 for the correction", "known_error": "In 34 cases in oxides and halides, of which only three were free holes, it agreed with measurement on whether a carrier traps itself."}, "notes": ["A starting distortion around a single atom was calculated for S and Sb, and for no other element. A lower state may have been missed, since the starting structures covered two of the three sites of S.", "Only a few of the crystal's bonds and sites were distorted, so a trap elsewhere isn't ruled out.", "The values leave out spin–orbit coupling.", "The remaining notes are on the crystal's structure and ground state.", "The gap in r²SCAN+rVV10 is typically 20 to 30% too narrow, by our tests."], "caution": "Some of these results are doubtful; see the notes after them.", "values": {"trapping_energy_eV": 0.0}, "structure": {"cell": {"a": 11.393, "c": 13.569}, "sites": [["Ba", "8g", 0.2334, 0.7334, 0.25], ["Ge", "4b", 0, 0, 0.25], ["Sb", "8h", 0.039, 0.845, 0], ["Sb", "8h", 0.1309, 0.4126, 0], ["S", "8h", 0.2306, 0.7437, 0], ["S", "16i", 0.0192, 0.1531, 0.3492], ["S", "16i", 0.021, 0.3185, 0.1335]], "relaxed_in": "r²SCAN+rVV10", "starting_structure": "a measured one from the Crystallography Open Database"}, "ground_state": {"method": "r²SCAN+rVV10", "program": "our DFT code", "energy_above_hull_meV_per_atom": 0, "magnetic_order": "none"}, "notes_on_the_results": {"notes": ["The supercell has 68 atoms, and its images lie 11.4 Å apart. In that cell, at one mean-value k-point, away from Γ, VASP relaxed six starting distortions with PBEsol, and then with r²SCAN+rVV10 the two lowest that stayed localised and the likeliest that didn't. In r²SCAN+rVV10, at that k-point, the undistorted cell's highest filled orbital is 76% on S and 23% on Sb, counting only what lies within spheres about the atoms.", "No self-trapped hole was found. Held on and around one Sb (one with 5 S neighbours), it costs 0.00 eV more than a free hole at the valence-band top, and is on the verge of spreading out. So the trapping energy is given as 0, though that cost is within this method's error. A large polaron, wider than the cell, isn't ruled out."]}, "run_times": {"this_property": ["Our DFT code, r²SCAN single point, 2 runs (68 atoms): 13 s (8 k-points) and 27 s (36 k-points) on 16 vCPUs (AMD EPYC).", "Our DFT code, r²SCAN single point with band energies, 2 runs (68 atoms, 8 k-points): 19 s (bands at 3 k-points) and 44 s (bands at 21 k-points) on 16 vCPUs (AMD EPYC).", "Our DFT code, r²SCAN DFPT Γ-point phonons, permittivity and Born charges with their ground state (68 atoms, 3×3×3 k-mesh, further k-points of its own for the field's response): 12 min on 16 vCPUs (AMD EPYC).", "pydefect, finite-size charge corrections, 6 runs: 2 to 4 s each on 4 vCPUs (Intel Xeon), summing to 21 s."]}}